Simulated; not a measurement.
{"formula": "Na3AsS3", "space_group": "P2_13", "property": "large polarons", "method": {"name": "r²SCAN, by Fröhlich's model and Feynman's solution of it, from the band masses, the Born charges and the vibrations at Γ", "program": "dft", "known_error": "In our tests on six simple semiconductors and halides, the electrons' coupling lay within 20% of the value that follows from measurements in five (listed by Devreese, arXiv:cond-mat/0004497) and was half of it in CuCl (whose measured phonon we took from memory), and holes, edges of d or f bands and compounds of Pb, Bi or Po weren't tested."}, "notes": ["Spin–orbit coupling is left out. Where an edge is made of the levels of As, other than s levels, it can change that carrier's mass severalfold, and the other values change with the mass.", "Masses are in electron masses, at the polar phonons' energy from each band edge, and α is the Fröhlich coupling. The model leaves out short-range forces, which can trap a carrier whatever its α.", "Here k is in the reciprocal vectors of the cell that is given.", "The remaining notes are on the crystal's structure and ground state.", "The gap in r²SCAN is typically 20 to 30% too narrow, by our tests."], "caution": "The crystal's structure or ground state is in some doubt; see the notes after the results.", "structure": {"cell": {"a": 8.533}, "sites": [["Na", "4a", 0.0814, 0.0814, 0.0814], ["Na", "4a", 0.3115, 0.3115, 0.3115], ["Na", "4a", 0.8183, 0.8183, 0.8183], ["As", "4a", 0.5278, 0.5278, 0.5278], ["S", "12b", 0.0016, 0.2245, 0.3948]], "relaxed_in": "r²SCAN", "starting_structure": "a measured one from the Crystallography Open Database"}, "values": {"electron_frohlich_coupling": 6.31, "electron_polaron_binding_meV": null, "electron_polaron_mass_m_e": null, "hole_frohlich_coupling": null, "hole_polaron_binding_meV": null, "hole_polaron_mass_m_e": null, "mean_longitudinal_polar_phonon_meV": 28}, "ground_state": {"method": "r²SCAN", "program": "dft", "energy_above_hull_meV_per_atom": 0, "magnetic_order": "none"}, "notes_on_the_results": {"notes": ["ε∞ is 4.15 and ε₀ is 9.90, and 1/ε∞ − 1/ε₀, as a mean over directions, is 0.140. The longitudinal polar modes that screen most lie between 17 and 47 meV.", "Electrons, at a point near k = (0.47, 0.4, 0.4): the conductivity mass is 3.6, and α uses ⟨√m⟩² = 4.0, over 2 bands. Summed over the polar modes, α is 6.31, and with a mean phonon of 28 meV the length √(ħ/2mω) is 5.7 Å. The polaron is bound by 203 meV, and its mass is 39. The bands' mixing, which is left out, would make the polaron heavier. By direction and band, the masses run from about 2.3 to 7.1 or more, so one mass stands for them only roughly. The polaron's binding and mass count as no value, since so strongly coupled a carrier may well trap itself and hop, which a large polaron's model doesn't describe.", "Holes, at a point near k = (0.33, 0, 0): their bands are flat in some direction, so they have no mass, and the model doesn't apply.", "The remaining notes are on the crystal's structure and ground state.", "Learned potentials relaxed some other structures of this formula and put them higher, and DFT didn't calculate them, so one may still be lower."]}, "run_times": {"this_property": ["r²SCAN DFPT Γ-point phonons, permittivity and Born charges with their ground state (28 atoms, 32 k-points, further k-points of its own for the field's response): 88 s on 16 vCPUs (AMD EPYC).", "r²SCAN single point with band energies, 2 runs (28 atoms, 3×3×3 k-mesh): 54 s (bands at 98 k-points) and 2.0 min (bands at 393 k-points) on 16 vCPUs (AMD EPYC).", "r²SCAN single point with band energies (28 atoms, 3×3×3 k-mesh, bands at 1 k-point): 13 s on 4 vCPUs (AMD EPYC).", "Together these used 71 vCPU-minutes."]}}